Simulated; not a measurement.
{"material": "amorphous Zr₇₅La₁₇Hf₈ oxide", "family": "amorphous high-κ oxides", "design": {"base": "Zr", "second": "Hf", "second_percent": 8, "third": "La", "third_percent": 17, "fourth": null, "fourth_percent": 0, "nitrogen": 0}, "nominal_atomic_percent": {"Hf": 2.74, "La": 5.83, "O": 65.69, "Zr": 25.73}, "method": "One cell of this glass, which learned potentials quenched from the melt and DFT then relaxed. One cell's values scatter about the glass's. Springs kept the hot anions from pairing. So fast a quench leaves more disorder than a real glass has, and the composition may really crystallise or unmix. VASP then calculated the cells in r²SCAN+rVV10 at one k-point, without spin. A cell counts as relaxed if no force is over 0.15 eV/Å. A learned potential proposes how the ions follow a strain or a field, and directions in which it slides are pinned. That can leave one cell's modulus a fifth too high. The moduli are Voigt's averages, an upper bound. Neighbours are counted within 1.32 times the cation's usual distance to its three nearest anions, and their means are over the cations. The mean bond length averages each kind of bond's median. The formation energy is from the elements' crystals and molecules, whose runs had their own cutoff and k-meshes, with no correction. The electrons' responses are plain r²SCAN's. The spectrum is of independent electrons on a finer mesh, with the empty bands raised by HSE06's shift. Tauc's line is fitted where α is 30,000 to 200,000 per cm, and no gap is given where it ends well below the cells' lowest transitions. The index is at 633 nm, from ε∞ in a finite field, with that spectrum's dispersion.", "check_against_measurements": {"summary": "Against measurements on dense films and bulk glasses of oxides and oxynitrides, this method's mean error, and its root-mean-square error in a change, were: density 1% low and 5% (45 cases); Young's modulus 18% low and 21% (29 cases); index 1% high and 3% (34 cases); dielectric constant κ 3% low and 37% (76 cases); Tauc gap 13% low and 23% (31 cases, and 1 with no value). Over amorphous materials of all sorts, they were 1% high and 2% for 50 bond lengths, and 1% high and 13% for 53 coordination numbers. No formation energy or thermal conductivity was compared.", "properties": {"density": {"bar": "met", "least_change_taken_as_resolved": "12%"}, "Young's modulus": {"bar": "missed, with an error in a change of 21% (23% among films), against a bar of 11% and 64% for predicting no change", "least_change_taken_as_resolved": "26%"}, "refractive index": {"bar": "missed, with an error in a change of 4.1% among films, against a bar of 3.5% and 19% for predicting no change", "least_change_taken_as_resolved": "7%"}, "dielectric constant κ": {"bar": "missed, with an error in a change of 37% (45% among films), against a bar of 15% and 90% for predicting no change", "least_change_taken_as_resolved": "57%"}, "Tauc gap": {"bar": "missed, with an error in a change of 23%, against a bar of 9% and 39% for predicting no change", "least_change_taken_as_resolved": "26%"}, "mean bond length": {"bar": "missed, with an error in a change of 2.7% among films, against a bar of 2% and 22% for predicting no change", "least_change_taken_as_resolved": "4%"}, "mean coordination number": {"bar": "missed, with an error in a change of 13% (15% among films), against a bar of 10% and 69% for predicting no change", "least_change_taken_as_resolved": "17%"}}}, "known_limit": "In the comparison with measurements, five of nine films with much La or Zr had a calculated κ of 1.6 to 1.8 times the measured one, though two of LaLuO₃ had a third too little. So a rise in κ that comes from adding either may not be real.", "atoms_in_the_cell": {"Hf": 3, "La": 6, "O": 67, "Zr": 26}, "density_g_per_cm3": 6.09, "youngs_modulus_gpa": 143.472, "mean_coordination": 6.8, "mean_bond_length_angstrom": 2.201, "formation_energy_ev_per_atom": -3.725, "static_dielectric_constant": 26.196, "refractive_index": 2.168, "tauc_gap_ev": 5.134, "bulk_modulus_gpa": 132.344, "shear_modulus_gpa": 54.373, "electronic_dielectric_constant": 4.548, "hse06_gap_between_levels_at_gamma_ev": 5.11, "failures": [], "structure_from_the_learned_potential": {"cubic_cell_side_angstrom": 10.959, "positions_angstrom": {"Hf": [[4.573, 3.698, 3.285], [0.583, 6.837, 10.408], [4.042, 1.894, 0.322]], "La": [[1.936, 5.952, 4.335], [1.387, 9.599, 5.905], [5.431, 6.351, 6.127], [4.123, 9.395, 8.257], [0.48, 3.072, 5.756], [9.192, 9.483, 1.104]], "O": [[1.639, 5.068, 6.409], [6.07, 10.313, 9.307], [0.399, 5.406, 0.88], [8.552, 7.435, 2.906], [6.944, 5.343, 4.308], [9.872, 5.972, 9.36], [6.149, 8.698, 7.074], [4.166, 5.388, 4.387], [9.678, 7.297, 0.413], [2.59, 5.993, 10.319], [2.82, 0.096, 7.229], [5.4, 7.733, 1.566], [8.531, 9.513, 4.904], [1.004, 8.648, 0.352], [8.653, 6.8, 5.839], [0.207, 7.507, 5.85], [9.653, 9.049, 7.852], [0.957, 4.566, 9.209], [4.25, 8.288, 10.353], [7.383, 8.443, 10.502], [0.158, 2.257, 7.987], [10.737, 0.262, 0.847], [2.694, 3.007, 4.177], [0.188, 7.207, 2.955], [4.088, 1.709, 2.421], [5.743, 2.913, 10.538], [7.888, 1.843, 0.606], [3.469, 3.968, 1.233], [2.46, 8.278, 4.352], [0.706, 0.003, 9.098], [9.862, 4.702, 7.05], [7.104, 0.651, 4.393], [0.827, 3.213, 2.119], [6.99, 9.84, 1.923], [8.96, 3.824, 1.894], [3.033, 2.914, 9.731], [5.248, 0.219, 6.11], [7.816, 0.052, 7.034], [6.963, 4.209, 6.918], [5.603, 0.501, 0.551], [10.626, 0.386, 6.21], [2.571, 2.585, 6.874], [10.077, 5.06, 4.126], [6.372, 2.887, 2.563], [2.804, 6.956, 1.972], [5.982, 2.088, 8.161], [3.278, 0.281, 9.975], [0.96, 7.268, 8.456], [2.348, 10.405, 1.953], [7.995, 4.313, 9.878], [8.62, 10.668, 9.732], [10.855, 9.673, 3.868], [10.664, 2.87, 10.707], [10.923, 1.577, 3.698], [2.015, 1.664, 0.708], [8.664, 2.068, 8.642], [5.483, 5.183, 2.007], [5.91, 5.639, 10.301], [2.402, 0.385, 4.562], [8.865, 0.641, 2.56], [7.785, 5.857, 1.278], [4.425, 5.002, 7.937], [7.882, 7.115, 8.31], [5.262, 2.701, 5.105], [5.964, 8.094, 4.413], [3.434, 7.38, 7.15], [8.698, 2.52, 5.427]], "Zr": [[6.862, 0.903, 2.288], [4.196, 6.31, 0.615], [1.756, 8.562, 2.538], [7.044, 3.954, 0.959], [1.507, 10.625, 0.057], [6.824, 1.941, 6.253], [2.103, 1.557, 8.529], [5.709, 9.34, 0.315], [5.977, 4.121, 8.769], [9.785, 7.955, 4.433], [9.877, 0.464, 8.131], [6.569, 9.761, 5.376], [7.674, 9.175, 8.438], [7.082, 1.185, 9.744], [9.96, 3.797, 9.007], [6.588, 6.805, 2.92], [9.956, 6.975, 7.484], [2.462, 5.768, 8.062], [10.088, 2.147, 1.607], [9.774, 5.745, 2.128], [8.511, 4.739, 5.435], [1.614, 3.846, 0.199], [3.649, 1.45, 5.651], [9.385, 0.449, 4.563], [2.003, 1.532, 2.853], [8.034, 6.453, 10.236]]}}, "structure_relaxed_by_dft": {"cubic_cell_side_angstrom": 10.948, "positions_angstrom": {"Hf": [[4.584, 3.698, 3.294], [0.584, 6.843, 10.415], [4.047, 1.891, 0.31]], "La": [[1.964, 5.983, 4.338], [1.383, 9.593, 5.918], [5.449, 6.362, 6.141], [4.142, 9.403, 8.241], [0.478, 3.077, 5.734], [9.195, 9.464, 1.124]], "O": [[1.631, 5.073, 6.402], [6.075, 10.299, 9.305], [0.395, 5.392, 0.876], [8.545, 7.428, 2.906], [6.934, 5.327, 4.301], [9.873, 5.949, 9.374], [6.164, 8.672, 7.067], [4.186, 5.395, 4.385], [9.672, 7.285, 0.425], [2.566, 5.985, 10.302], [2.813, 0.112, 7.222], [5.384, 7.716, 1.565], [8.541, 9.508, 4.899], [0.973, 8.663, 0.372], [8.639, 6.781, 5.828], [0.212, 7.504, 5.851], [9.645, 9.039, 7.834], [0.964, 4.534, 9.173], [4.23, 8.287, 10.34], [7.378, 8.425, 10.495], [0.15, 2.245, 7.958], [10.725, 0.267, 0.84], [2.695, 3.015, 4.169], [0.188, 7.17, 2.967], [4.085, 1.719, 2.405], [5.734, 2.915, 10.534], [7.877, 1.844, 0.608], [3.463, 3.986, 1.231], [2.465, 8.309, 4.34], [0.708, 10.945, 9.08], [9.843, 4.705, 7.046], [7.1, 0.655, 4.394], [0.822, 3.201, 2.104], [6.971, 9.818, 1.939], [8.949, 3.817, 1.902], [3.05, 2.926, 9.712], [5.237, 0.203, 6.101], [7.805, 0.047, 7.024], [6.953, 4.195, 6.912], [5.595, 0.502, 0.551], [10.615, 0.367, 6.191], [2.586, 2.612, 6.876], [10.08, 5.018, 4.132], [6.366, 2.878, 2.569], [2.776, 6.97, 1.954], [5.957, 2.074, 8.161], [3.284, 0.291, 9.956], [0.942, 7.256, 8.46], [2.35, 10.415, 1.948], [7.981, 4.302, 9.867], [8.621, 10.658, 9.722], [10.86, 9.636, 3.795], [10.643, 2.868, 10.689], [10.906, 1.579, 3.688], [2.016, 1.673, 0.686], [8.638, 2.063, 8.611], [5.483, 5.17, 2.006], [5.91, 5.64, 10.295], [2.382, 0.399, 4.559], [8.851, 0.632, 2.554], [7.778, 5.853, 1.286], [4.422, 5.019, 7.939], [7.892, 7.091, 8.301], [5.263, 2.687, 5.094], [5.965, 8.081, 4.413], [3.417, 7.391, 7.136], [8.695, 2.506, 5.427]], "Zr": [[6.848, 0.9, 2.288], [4.166, 6.291, 0.628], [1.715, 8.593, 2.547], [7.037, 3.949, 0.964], [1.51, 10.628, 0.043], [6.82, 1.929, 6.262], [2.098, 1.581, 8.517], [5.698, 9.325, 0.322], [5.963, 4.115, 8.768], [9.775, 7.939, 4.433], [9.864, 0.451, 8.118], [6.576, 9.751, 5.372], [7.681, 9.148, 8.439], [7.078, 1.177, 9.735], [9.946, 3.785, 8.993], [6.576, 6.799, 2.915], [9.947, 6.937, 7.482], [2.462, 5.76, 8.058], [10.069, 2.136, 1.601], [9.773, 5.726, 2.131], [8.493, 4.717, 5.423], [1.613, 3.844, 0.19], [3.645, 1.455, 5.649], [9.368, 0.464, 4.557], [1.998, 1.544, 2.843], [8.024, 6.439, 10.236]]}}, "run_times": ["melt and quench on the learned potential PET-MAD-S 1.6 (with VASP's single points, to correct its pressure), 6 runs (99 to 102 atoms): 5,313 to 8,990 s each on 4 vCPUs (AMD EPYC).", "r²SCAN+rVV10 relaxation in VASP, 6 runs (99 to 102 atoms): 318 to 1,070 s each on 16 vCPUs (AMD EPYC, Intel Xeon).", "r²SCAN response to a field in VASP, 4 runs (99 to 102 atoms): 1,966 to 4,041 s each on 16 vCPUs (AMD EPYC, Intel Xeon).", "r²SCAN response to a field in VASP (again, by damped steps, as the Born charges had missed their sum rule) (102 atoms): 4,430 s on 16 vCPUs (AMD EPYC).", "r²SCAN+rVV10 force constants in VASP, 4 runs (99 to 102 atoms): 673 to 1,119 s each on 16 vCPUs (AMD EPYC).", "r²SCAN+rVV10 elastic constants in VASP, 6 runs (99 to 102 atoms): 959 to 1,754 s each on 16 vCPUs (AMD EPYC, Intel Xeon).", "HSE06 levels in VASP, 4 runs (99 to 102 atoms): 189 to 520 s each on 16 vCPUs (AMD EPYC).", "r²SCAN optical spectrum in VASP, 4 runs (99 to 102 atoms): 732 to 1,266 s each on 16 vCPUs (AMD EPYC, Intel Xeon)."]}